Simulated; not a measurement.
{"formula": "Rb3Tl3SrBr8", "space_group": "R-3m", "property": "electric field gradients and quadrupole couplings", "method": {"name": "r²SCAN+rVV10", "program": "dft", "known_error": "In our tests on 74 crystals, 83 quadrupole couplings of various elements lay typically 10% from the measured ones, and within 25% four times in five, though small ones can be far off."}, "notes": ["The gradients are for atoms at rest. Vzz is the tensor's principal value of largest size. A coupling is the size of eQVzz/h, for the isotope's tabulated quadrupole moment Q (Stone, IAEA, INDC(NDS)-0833, 2021). A site's number counts its element's sites in the structure's order.", "Spin–orbit coupling is left out, which can move the gradients at and beside Tl. In our tests it moved some heavy elements' by next to nothing, and Bi's in Bi₂Se₃ by over half.", "We haven't compared a gradient at Tl with measurement, so the known error doesn't cover it.", "The remaining notes are on the crystal's structure and ground state.", "Without spin–orbit coupling, the gap in r²SCAN+rVV10 of a halide of Tl or Pb is typically about 10% too narrow.", "With spin–orbit coupling a gap in r²SCAN+rVV10 is usually too narrow, so it needn't be nearer the real one than the gap without."], "caution": "Some of these results are doubtful; see the notes after them.", "structure": {"cell": {"a": 9.384, "c": 23.75}, "sites": [["Rb", "9d", 0.5, 0, 0.5], ["Tl", "9e", 0.5, 0, 0], ["Sr", "3a", 0, 0, 0], ["Br", "6c", 0, 0, 0.2522], ["Br", "18h", 0.1531, 0.8469, 0.0741]], "relaxed_in": "r²SCAN+rVV10", "starting_structure": "a calculated one from the Alexandria database"}, "values": {"sites": {"Rb": {"Vzz_1e21_V_per_m2": -1.75, "asymmetry": 0.7, "isotope": "87Rb", "quadrupole_coupling_size_MHz": 5.63, "highest_NQR_line_MHz": 3.04}, "Tl": {"Vzz_1e21_V_per_m2": 3.29, "asymmetry": 0.63}, "Sr": {"Vzz_1e21_V_per_m2": 0.141, "asymmetry": 0.0, "isotope": "87Sr", "quadrupole_coupling_size_MHz": 1.04, "highest_NQR_line_MHz": 0.174}, "Br1": {"Vzz_1e21_V_per_m2": 1.02, "asymmetry": 0.0, "Vzz_axis": "along c", "isotope": "79Br", "quadrupole_coupling_size_MHz": 7.61, "highest_NQR_line_MHz": 3.8}, "Br2": {"Vzz_1e21_V_per_m2": 1.08, "asymmetry": 0.96, "Vzz_axis": "at 75° to its shortest bond (to Sr)", "isotope": "79Br", "quadrupole_coupling_size_MHz": 8.04, "highest_NQR_line_MHz": 4.59}}}, "ground_state": {"method": "r²SCAN+rVV10", "program": "dft", "energy_above_hull_meV_per_atom": 40, "magnetic_order": "none"}, "notes_on_the_results": {"notes": ["By Löwdin's projections, Br1's p orbital along the axis of Vzz holds 1.86 electrons, and the two across it 1.86 each on average; Br2's p orbital along the axis of Vzz holds 1.83 electrons, and the two across it 1.85 each on average. These counts move charge from anions to cations, so they compare only between sites with like neighbours, and to about 0.03 electron. In our tests an imbalance of under 0.2 electron followed the gradient poorly.", "Where the asymmetry is near 1, Vzz's sign and axis say little."]}, "run_times": {"this_property": ["r²SCAN+rVV10 single point with electric field gradients (15 atoms, 4×4×4 k-mesh): 46 s on 4 vCPUs (Intel Xeon).", "r²SCAN+rVV10 single point (15 atoms, 4×4×4 k-mesh): 58 s on 4 vCPUs (Intel Xeon).", "Together these used 6.9 vCPU-minutes."]}}